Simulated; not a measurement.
{"formula": "Ta5NiRu6", "space_group": "Immm", "property": "relaxed structure and formation energy", "method": {"name": "r²SCAN", "program": "dft", "known_error": "On alloys and other crystals with few anions or none in our tests, it missed measured formation enthalpies by 0.05 eV per atom and volumes by 1.5% on average. Its competing phases and elements may have used any of our builds. Put on one zero, their energies agreed within 0.13 meV per atom in nine of ten, but about one magnetic run in fifty ended in another state."}, "notes": ["A learned potential took the relaxation's first steps, and DFT finished it. No distortion of lower symmetry was looked for, except any that an order of spins or orbitals brings, so the crystal may be unstable against one.", "The values with spin–orbit coupling rest on a further run, with no atom moved. All the others leave it out.", "The hull is built from a list of measured and predicted phases of these elements, in the same method. Most of those were relaxed by a learned potential and then loosely by DFT, which in a few left the potential's cell as it was.", "In our tests the cohesive energies of 22 transition metals missed by 0.4 eV per atom on average, and a compound carries its elements' errors in proportion.", "The states at the Fermi level are averaged over about 0.1 eV.", "A label such as Ta1 counts that element's sites, in the structure's order.", "The formation energy is relative to bcc Ta, ferromagnetic fcc Ni and hcp Ru.", "Our list of phases has no other structure of this formula, so none was compared."], "structure": {"cell": {"a": 4.295, "b": 6.611, "c": 12.853}, "sites": [["Ta", "2a", 0, 0, 0], ["Ta", "4i", 0, 0, 0.3546], ["Ta", "4j", 0.5, 0, 0.176], ["Ni", "2d", 0.5, 0, 0.5], ["Ru", "4h", 0, 0.2709, 0.5], ["Ru", "8l", 0, 0.2386, 0.1678]], "relaxed_in": "r²SCAN", "before_relaxation": {"source": "a calculated one from the Alexandria database", "space_group": "Immm", "cell": {"a": 4.324, "b": 6.685, "c": 12.927}, "sites": [["Ta", "2a", 0, 0, 0], ["Ta", "4i", 0, 0, 0.3543], ["Ta", "4j", 0.5, 0, 0.176], ["Ni", "2d", 0.5, 0, 0.5], ["Ru", "4h", 0, 0.2703, 0.5], ["Ru", "8l", 0, 0.2394, 0.1678]]}}, "values": {"formation_energy_eV_per_atom": -0.362, "energy_above_hull_meV_per_atom": 45, "cohesive_energy_eV_per_atom": 7.21, "band_gap_eV": 0.0, "states_at_fermi_level_per_eV_per_atom": 0.52, "unenhanced_sommerfeld_coefficient_mJ_per_K2_per_mol_of_atoms": 1.22, "density_g_per_cm3": 14.28, "volume_Å3_per_atom": 15.21, "magnetic_order": "none", "formation_energy_with_spin_orbit_eV_per_atom": -0.371, "band_gap_with_spin_orbit_eV": 0.0, "states_at_fermi_level_with_spin_orbit_per_eV_per_atom": 0.5, "dimensions_of_bonding": 3, "is_polar": false, "nearest_neighbours_Å": {"Ta–Ru": 2.59, "Ni–Ru": 2.76}, "neighbours": {"Ta1": "8 Ru (4 at 2.63 and 4 at 2.67 Å) and 4 Ta at 3.12 Å", "Ta2": "8 Ru (2 at 2.59, 4 at 2.77 and 2 at 2.87 Å), 2 Ni at 2.85 Å and 4 Ta (2 at 3.14 and 2 at 3.33 Å)", "Ta3": "8 Ru (2 at 2.65, 4 at 2.67 and 2 at 2.72 Å) and 6 Ta (2 at 3.12, 2 at 3.14 and 2 at 3.33 Å)", "Ni": "8 Ru (4 at 2.76 and 4 at 2.80 Å) and 4 Ta at 2.85 Å [cuboctahedron]", "Ru1": "6 Ta (2 at 2.59, 2 at 2.63 and 2 at 2.72 Å), 2 Ni at 2.80 Å and 5 Ru (1 at 3.03 and 4 at 3.04 Å)", "Ru2": "7 Ta at 2.65 to 2.87 Å, 1 Ni at 2.76 Å and 5 Ru (2 at 3.02, 2 at 3.04 and 1 at 3.16 Å)"}, "lowest_mixture_of_other_formulas": [{"formula": "Ta3Ru5", "space_group": "Pbam", "share_of_atoms": 0.444, "formation_energy_eV_per_atom": -0.401, "structure_is_by_analogy": true}, {"formula": "TaRu", "space_group": "P2/m", "share_of_atoms": 0.444, "formation_energy_eV_per_atom": -0.429, "structure_is_from": "our own calculations"}, {"formula": "TaNi3", "space_group": "I4/mmm", "share_of_atoms": 0.111, "formation_energy_eV_per_atom": -0.341, "structure_is_from": "the Materials Project"}], "energy_above_that_mixture_meV_per_atom": 45}, "notes_on_the_results": {"notes": ["The relaxed crystal is itself among the listed phases, one from Alexandria.", "No lower state came from starting with parallel or opposed spins."]}, "run_times": {"relaxation_and_ground_state": ["The learned potential PET-OMat, first guess at the structure, which DFT may not use (12 atoms): 7 s on 4 vCPUs (Intel Xeon).", "r²SCAN single point, 10 runs: from 8 s (12 atoms, 240 k-points, light settings) to 3.1 min (24 atoms, 120 k-points, spin-polarised, light settings) on 4 vCPUs, summing to 7.2 min.", "r²SCAN single point, 2 runs (24 atoms, spin-polarised, light settings): 23 s (96 k-points) and 39 s (128 k-points) on 16 vCPUs.", "r²SCAN relaxation (12 atoms, 192 k-points, 5 steps): 34 s on 4 vCPUs (Intel Xeon 6975P-C).", "r²SCAN relaxation (12 atoms, 480 k-points, 4 steps): 3 s on one H100 GPU.", "r²SCAN single point with band energies (12 atoms, 243 k-points, bands at 220 k-points): 35 s on 4 vCPUs (AMD EPYC 9R45).", "r²SCAN single point with density of states (12 atoms, 135 k-points, 1,080-point k-mesh for the density of states): 18 s on 4 vCPUs (AMD EPYC 9R45).", "r²SCAN+SOC single point with density of states (12 atoms, 135 k-points, 1,080-point k-mesh for the density of states): 4 s on one H100 GPU.", "Together these used 51 vCPU-minutes and 7 s of an H100."]}}